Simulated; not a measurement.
{"formula": "SrGa2O4", "space_group": "P2_1/c", "property": "surface energy and band edges", "of": {"face": "(1 0 0)", "termination": "O, with Sr at 0.38 Å beneath it as cut"}, "method": {"name": "r²SCAN on a slab, with HSE06 for the band edges that are marked so", "program": "dft", "known_error": "In our tests on ten faces, ionisation energies were on average 0.4 eV off in HSE06 and 0.8 in r²SCAN, and up to 1.1 and 1.7 too low (MgO), and seven faces' affinities 0.3 and 0.4 eV off on average, and up to 0.9 and 1.2; the surface energy is untested."}, "notes": ["The band edges are the crystal's own, and leave out the face's states in the gap.", "The cut isn't flat, but goes round some atoms.", "The cut breaks 8.3 Sr–O (2.46 to 2.58 Å) and 4.2 Ga–O (1.84 Å) bonds per nm², for the two new faces together.", "The slab is bare and stoichiometric. A learned potential (PET-OMat) chose its cut and starting positions, from which r²SCAN relaxed it, with its middle held. A reconstruction may have been missed.", "The remaining notes are on the crystal's structure and ground state.", "The gap in r²SCAN is typically 20 to 30% too narrow, by our tests."], "caution": "Some of these results are doubtful; see the notes after them.", "structure": {"cell": {"a": 8.387, "b": 8.99, "c": 10.687, "beta": 93.98}, "sites": [["Sr", "4e", 0.0041, 0.2119, 0.3692], ["Sr", "4e", 0.4639, 0.7374, 0.151], ["Ga", "4e", 0.1777, 0.0559, 0.1402], ["Ga", "4e", 0.2201, 0.5645, 0.3697], ["Ga", "4e", 0.2945, 0.1078, 0.6206], ["Ga", "4e", 0.3043, 0.5948, 0.8901], ["O", "4e", 0.0212, 0.0114, 0.8203], ["O", "4e", 0.1524, 0.2439, 0.076], ["O", "4e", 0.2173, 0.5647, 0.0419], ["O", "4e", 0.2261, 0.7495, 0.2926], ["O", "4e", 0.2594, 0.5859, 0.5395], ["O", "4e", 0.2829, 0.0792, 0.2983], ["O", "4e", 0.3516, 0.0585, 0.7859], ["O", "4e", 0.4903, 0.161, 0.5669]], "relaxed_in": "r²SCAN", "starting_structure": "a calculated one from the Materials Project", "slab": {"atoms": 168, "thickness_A": 25.1, "surface_cell": {"a": 8.99, "b": 10.69, "gamma": 90.0}}}, "values": {"surface_energy_J_per_m2": 1.05, "ionisation_energy_eV": 6.31, "electron_affinity_eV": 2.46, "ionisation_energy_hse06_eV": 7.11, "electron_affinity_hse06_eV": 2.18, "gap_at_face_eV": 3.14, "filled_surface_states_above_valence_top_eV": 0.71, "tensile_surface_stress_averaged_over_directions_N_per_m": 0.0, "outer_atoms_move_out_from_slab_middle_A": {"O": -0.49}}, "ground_state": {"method": "r²SCAN", "program": "dft", "energy_above_hull_meV_per_atom": 0, "magnetic_order": "none"}, "notes_on_the_results": {"notes": ["Relaxing forms new Ga–O bonds of 1.90 Å in place of severed ones.", "It moves Ga atoms by up to 1.2 Å, so the values are of a face that has rearranged, and may no longer end as it was cut.", "The gap at the face isn't converged with thickness: a thinner slab's is at most 2.50 eV.", "The surface stress isn't converged with thickness: a thinner slab gives 0.3 N/m.", "Another cut of this face gives 1.12 J/m²."]}, "run_times": {"this_property": ["The learned potential PET-OMat, first guess at the structure, which DFT may not use (56 atoms): 17 s on 4 vCPUs (Intel Xeon).", "The learned potential PET-OMat, screening and relaxations of candidate slabs, 4 runs: from 2.9 min (at most 128 atoms, 1 face) to 22 min (at most 200 atoms, 4 faces) on 16 vCPUs, summing to 47 min.", "r²SCAN relaxation in a fixed cell, 2 runs (112 atoms, 4 k-points, cell with vacuum): 77 s (7 steps) and 2.1 min (8 steps) on 16 vCPUs (AMD EPYC).", "r²SCAN single point, 2 runs: 8 s (56 atoms, 18 k-points) and 76 s (112 atoms, 6 k-points, cell with vacuum) on 16 vCPUs.", "r²SCAN single point (56 atoms, 18 k-points): 25 s on 4 vCPUs (AMD EPYC 9R45).", "r²SCAN single point (112 atoms, 6 k-points, cell with vacuum): 4 s on one H100 GPU.", "r²SCAN relaxation in a fixed cell, 6 runs (4 k-points, cell with vacuum): from 30 s (56 atoms, 6 steps) to 3.5 min (168 atoms, 9 steps) on 16 vCPUs (AMD EPYC), summing to 11 min.", "r²SCAN single point, 11 runs: from 16 s (56 atoms, 3×3×3 k-mesh) to 2.1 min (168 atoms, 6 k-points, cell with vacuum) on 16 vCPUs (AMD EPYC), summing to 11 min.", "r²SCAN single point with band energies, 5 runs: from 11 s (56 atoms, 12 k-points, bands at 1 k-point) to 6.7 min (168 atoms, 6 k-points, bands at 17 k-points, cell with vacuum) on 16 vCPUs (AMD EPYC), summing to 18 min.", "r²SCAN single point with band energies (56 atoms, 8 k-points, bands at 1 k-point): 23 s on 4 vCPUs (AMD EPYC).", "HSE06 single point (56 atoms, 8 k-points): 32 s on 32 vCPUs (AMD EPYC).", "HSE06 single point, 3 runs (4 k-points, cell with vacuum): from 69 s (56 atoms) to 4.2 min (112 atoms) on 16 vCPUs (AMD EPYC), summing to 9.2 min.", "Together these used 27 vCPU-hours and 4 s of an H100.", "These runs were for 4 cuts of its faces together."]}}